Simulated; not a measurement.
{"formula": "LaNiO3", "space_group": "R-3c", "property": "a calculation that gave no result", "of": {"calculation": "magnetocrystalline anisotropy", "settings": {"functional": "r2SCAN", "self-consistent": false}}, "method": {"name": "magnetocrystalline anisotropy, for the crystal as relaxed in r²SCAN+U (U = 2.4 eV on Ni)", "program": "dft"}, "notes": ["The remaining notes are on the crystal's structure and ground state.", "r²SCAN+U can choose the wrong magnetic order, or give one to a crystal that really has none."], "caution": "The crystal's structure or ground state is in some doubt; see the notes after the results.", "structure": {"cell": {"a": 5.484, "c": 13.115}, "sites": [["La", "6a", 0, 0, 0.25], ["Ni", "6b", 0, 0, 0], ["O", "18e", 0.446, 0, 0.25]], "relaxed_in": "r²SCAN+U (U = 2.4 eV on Ni)", "starting_structure": "a measured one from the Crystallography Open Database"}, "ground_state": {"method": "r²SCAN+U", "program": "dft", "energy_above_hull_meV_per_atom": 0, "magnetic_order": "ferromagnetic"}, "notes_on_the_results": {"notes": ["The anisotropy is not settled, since the spins' response to spin–orbit coupling could not be solved.", "The remaining notes are on the crystal's structure and ground state.", "The Ni ions lie on a symmetry axis and, by a rough count from the net moment, may have their d level partly filled, and no run started from a Jahn–Teller distortion that alternates from ion to ion. So r²SCAN+U could have missed a gap that needs such a distortion, or an order of the orbitals or charges.", "The crystal comes out as a metal with its U, which suits insulators: a U favours moments, and an order of charges or orbitals that would open a gap can be missed."]}, "run_times": {"this_calculation": ["r²SCAN single point with force-theorem magnetic anisotropy, stopped by an error (10 atoms, 7×7×7 k-mesh, spin-polarised): 29 s on 16 vCPUs (AMD EPYC)."]}}